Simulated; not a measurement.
{"formula": "Sr2MgSb2", "space_group": "Cmc2_1", "property": "Seebeck coefficient against doping and temperature", "of": {"carriers": "holes"}, "method": {"name": "Boltzmann equation at a constant relaxation time, on r²SCAN's bands with spin–orbit coupling and without rVV10", "program": "The DFT code and BoltzTraP2 26.3.1", "known_error": "In our only tests with gaps over 1 eV in r²SCAN, on three oxides and TiCoSb, whose gaps reach 2.2 eV, it fell short of all 14 measured coefficients, typically by a third. Our checks add no k-points between the lines that a note describes, so a value can occasionally be off by several times what they show, above all where many bands cross near an edge, as in a supercell."}, "notes": ["Each mass is that of one parabolic band with as many holes and the same conductivity or Seebeck coefficient.", "The values without an axis are for grains of all orientations side by side.", "While one sign of carrier conducts, the coefficient depends on how the relaxation time changes with energy, and not on its length. The second set of values has scattering in proportion to the density of states, which in doped crystals missed measurements by more, nearly always falling short, and sometimes had the wrong sign.", "The highest power factor is sought among the dopings of 10¹⁷ to 10²¹ per cm³ that give the coefficient the carriers' own sign, and leave the Fermi level within 0.5 eV of the gap.", "Doping only moves the Fermi level in the static crystal's bands, which is crude at 10²¹ per cm³. Phonon drag and polarons are left out, and whether the crystal can be so doped or so heated isn't calculated.", "The remaining notes are on the crystal's structure and ground state.", "Without spin–orbit coupling, a narrow gap in r²SCAN+rVV10 of a compound of Sb, Te, Hg or Tl can be too wide as well as too narrow.", "With spin–orbit coupling a gap in r²SCAN+rVV10 is usually too narrow, so it needn't be nearer the real one than the gap without."], "caution": "Some of these results are doubtful; see the notes after them.", "values": {"net_doping_per_cm3": [1e+18, 1e+19, 1e+20, 1e+21], "seebeck_coefficient_microvolt_per_K": {"300 K": [461, 269, 109, 26], "600 K": [563, 366, 183, 53], "900 K": [596, 424, 233, 80]}, "seebeck_coefficient_with_scattering_by_density_of_states_microvolt_per_K": {"300 K": [393, 204, 61, 1], "600 K": [492, 296, 119, 9], "900 K": [484, 352, 165, 22]}, "seebeck_coefficient_by_axis_microvolt_per_K": {"a": {"300 K": [473, 280, 112, 26], "600 K": [570, 373, 188, 57], "900 K": [580, 430, 239, 88]}, "b": {"300 K": [469, 276, 106, 25], "600 K": [560, 363, 176, 53], "900 K": [603, 418, 227, 82]}, "c": {"300 K": [443, 253, 107, 26], "600 K": [558, 362, 184, 49], "900 K": [607, 421, 232, 69]}}, "conductivity_over_relaxation_time_1e18_per_ohm_m_s": {"300 K": [0.048, 0.47, 4.4, 27], "600 K": [0.042, 0.42, 3.9, 26], "900 K": [0.037, 0.36, 3.4, 24]}, "conductivity_over_relaxation_time_by_axis_1e18_per_ohm_m_s": {"a": {"300 K": [0.048, 0.48, 4.8, 32], "600 K": [0.046, 0.46, 4.4, 30], "900 K": [0.042, 0.41, 3.9, 28]}, "b": {"300 K": [0.041, 0.41, 4.0, 21], "600 K": [0.037, 0.37, 3.4, 20], "900 K": [0.032, 0.31, 2.9, 19]}, "c": {"300 K": [0.054, 0.52, 4.3, 29], "600 K": [0.043, 0.43, 3.9, 27], "900 K": [0.037, 0.37, 3.5, 24]}}, "undoped_seebeck_coefficient_microvolt_per_K": {"600 K": -306, "900 K": -236}, "undoped_seebeck_coefficient_with_scattering_by_density_of_states_microvolt_per_K": {"600 K": -658, "900 K": -479}, "undoped_seebeck_coefficient_by_axis_microvolt_per_K": {"a": {"600 K": -588, "900 K": -426}, "b": {"600 K": null, "900 K": 33}, "c": {"600 K": 128, "900 K": 68}}, "undoped_conductivity_over_relaxation_time_1e18_per_ohm_m_s": {"600 K": 0.00019, "900 K": 0.01}, "undoped_conductivity_over_relaxation_time_by_axis_1e18_per_ohm_m_s": {"a": {"600 K": 0.00035, "900 K": 0.018}, "b": {"600 K": 0.00011, "900 K": 0.0056}, "c": {"600 K": 0.00013, "900 K": 0.0063}}, "undoped_carriers_of_each_sign_per_cm3": {"600 K": 1600000000000000.0, "900 K": 8.9e+16}, "fermi_level_below_the_valence_band_top_eV": {"300 K": [-0.07, -0.01, 0.09, 0.33], "600 K": [-0.21, -0.08, 0.06, 0.32], "900 K": [-0.37, -0.19, 0.01, 0.3]}, "conductivity_mass_in_electron_masses": {"300 K": [0.59, 0.6, 0.64, 1.0], "600 K": [0.67, 0.68, 0.72, 1.1], "900 K": [0.78, 0.78, 0.82, 1.2]}, "seebeck_mass_in_electron_masses": {"300 K": [0.78, 0.79, 0.86, 0.86], "600 K": [0.86, 0.86, 0.89, 0.9], "900 K": [0.9, 0.9, 0.91, 0.92]}, "highest_power_factor_over_relaxation_time_1e10_W_per_m_K2_s": {"300 K": 5.2, "600 K": 14, "900 K": 22}, "doping_at_that_power_factor_per_cm3": {"300 K": 7e+19, "600 K": 2e+20, "900 K": 3e+20}, "seebeck_coefficient_at_that_power_factor_microvolt_per_K": {"300 K": 126, "600 K": 144, "900 K": 159}, "gap_of_these_bands_eV": 1.03}, "structure": {"cell": {"a": 4.766, "b": 17.834, "c": 7.938}, "sites": [["Sr", "4a", 0, 0.0293, 0], ["Sr", "4a", 0, 0.2027, 0.3264], ["Mg", "4a", 0, 0.4051, 0.1545], ["Sb", "4a", 0, 0.1713, 0.7423], ["Sb", "4a", 0, 0.4364, 0.7891]], "relaxed_in": "r²SCAN+rVV10", "starting_structure": "a calculated one, made by putting other elements into a structure from the Materials Project or the Crystallography Open Database and relaxing it with the learned potential PET-OMat"}, "ground_state": {"method": "r²SCAN+rVV10", "program": "dft", "energy_above_hull_meV_per_atom": 0, "magnetic_order": "none"}, "notes_on_the_results": {"notes": ["The undoped crystal's own electrons and holes change the coefficient by 10 μV/K or more up to 10¹⁸ per cm³ at 900 K, and the second set's often at heavier doping and lower temperature too. Those values hang on the gap, and on giving electrons and holes the same relaxation time. r²SCAN usually makes a gap too narrow. HSE06 gives these bands a gap of 1.17 eV.", "The bands have a gap of 1.03 eV, against a gap of 1.20 eV without spin–orbit coupling.", "Within 0.3 eV of their top, the valence bands have maxima at Γ (one valley) and at Γ (one valley, 0.03 eV lower).", "The sums count the calculated bands' states within 1.2 eV of the band edges, with BoltzTraP2's limit on the Fermi function's argument (fd._FD_XMAX) set to 60. For the second set, our script finds the mean squared velocity at each energy in bins of 0.005 meV, on up to eight randomly shifted k-meshes.", "BoltzTraP2 interpolated the bands from 418 k-points that symmetry leaves distinct, and misses further points near the edges by about 1 meV. The crystal's lattice planes lie up to 8.9 Å apart, so each k-point near a band edge was put on a line of 16 across the zone, at right angles to those planes. As a check, the sums were repeated with lines of half as many, and with a Fourier series that is smoother from one line to the next, each time with other random shifts. That changes the given tables of Seebeck coefficients and conductivities by 5% or less, with a coefficient's size taken as at least 86 μV/K and at most 500. Any that it changes by over 5%, or doesn't give, is null, as is an axis's coefficient wherever its conductivity is. So is any mass or power factor that rests on one, or itself changes by over 10%, or whose best doping isn't settled.", "The undoped values hang on the gap, and the coefficient above all on the assumption that electrons and holes have the same relaxation time. At 600 and 900 K they hold only for a perfect crystal, since a real one's defects can outnumber so few carriers. At 300 K so few carriers cross the gap that they aren't given."]}, "run_times": {"this_property": ["r²SCAN single point, 2 runs (10 atoms): 13 s (36 k-points) and 25 s (144 k-points) on 4 vCPUs (AMD EPYC).", "r²SCAN single point with band energies, 3 runs (10 atoms, 36 k-points): from 17 s (bands at 11 k-points) to 43 s (bands at 62 k-points) on 4 vCPUs (AMD EPYC), summing to 80 s.", "r²SCAN+SOC single point with band energies, 4 runs (10 atoms, 36 k-points): from 19 s (bands at 18 k-points) to 57 s (bands at 82 k-points) on 16 vCPUs, summing to 2.6 min.", "r²SCAN+SOC single point with band energies (10 atoms, 36 k-points, bands at 231 k-points): 96 s on 16 vCPUs (Intel Xeon).", "BoltzTraP2, band interpolation and Boltzmann transport, 3 runs (10 atoms, 20 bands): from 22 s to 36 s (both of those: 418 irreducible k-points) on 4 vCPUs (AMD EPYC), summing to 92 s.", "BoltzTraP2, band interpolation and search for valleys (10 atoms, 20 bands, 193 irreducible k-points): 6 s on 4 vCPUs (Intel Xeon).", "Together these used 82 vCPU-minutes."]}}